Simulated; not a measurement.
{"series": "Metals through monolayer 1H-WS₂ with a vacancy of one W and all its six S neighbours", "what_changes": "the metal", "about": "These values are gathered from the members' own records, and the series may have further members that aren't given here. A pair of members is compared in the methods that have both. The methods disagree on it if two put it in opposite orders, each by more than any stated margin, and it's otherwise too close to tell if one is within that margin. Signs are counted likewise. A percentage is null where the mean size is within the margin. Agreement between methods doesn't show that they're right.", "quantities": [{"quantity": "the barrier for one neutral atom to pass through, from where it lands on the upper face (0 where it falls into the opening; a low one can hide a deep trap, as it leaves out the energy to get away), in eV", "methods_and_checks": ["Plane-wave PAW DFT in our DFT code, on a neutral, free-standing sheet. r²SCAN+rVV10 (in TaS₂ and NbS₂, rev-vdW-DF2) relaxed the minima and paths, which the learned potential PET-MAD-S 1.6 proposed, and the other functionals are single points at its structures. The barriers are unchecked, as we found no measured one for a metal's passage through a known opening. Against related measurements, mostly on supported sheets or bulk crystals, r²SCAN+rVV10 missed two of our marks. Taking a top under the free atom's energy plus 0.3 eV as passable, it gave 4 of 5 reported outcomes (3 of them inferred with DFT's help), but not the only one that was blocked, Au at bilayer silica. For K on graphene it gave a binding 46% (0.46 eV) stronger, and a height just over 7% lower, than those on graphite, against marks of 25% and 7%. It met our marks on 6 bond lengths in graphene's holes (1.2% off on average; 4 are EXAFS fits of N-doped carbon powders) and on adatoms' sites and magnetism (5 of 6 right, but not Co's site). The search can miss a lower path or minimum. A second one, with other random starts and twice the effort, moved 5 of 58 random cases' barriers by over 0.1 eV: one down by 0.4 eV (53%), and four up by 8 to 14%. Another learned potential led DFT to a barrier over 0.1 eV lower in 2 of 27 (by 4 to 5%), and to such a deeper minimum in 1 of 28 (by 7% of its binding). Cells about twice as large moved 10 barriers by 0.05 eV on average (1.5% of their mean, but 45% of the smallest), and their binding energies by up to 7%, though the cases that depend most on the k-mesh weren't among them. In 4 cases VASP, on the same structures, differed by up to 0.02 eV in the barrier (at most 8%) and up to 0.13 eV in the binding energy (29% of that one)."], "members": [{"member": "Li", "note": "In r²SCAN+rVV10 the opening holds the atom 2.2 eV more tightly than the perfect sheet does, so getting away costs more than passing. ", "r²SCAN+rVV10": 0.02, "HSE06+rVV10": 0.01, "rev-vdW-DF2": 0.01, "RPBE": 0.02}, {"member": "Na", "note": "From above the atom can stop at a height of 1.7 Å, but a way that never rises more than 0.1 eV above that leads on to a minimum that is 0.05 eV lower, in r²SCAN+rVV10 on the coarser k-mesh, if the spin changes freely. So that minimum is taken as the landing. In r²SCAN+rVV10 the opening holds the atom 2.2 eV more tightly than the perfect sheet does, so getting away costs more than passing. ", "r²SCAN+rVV10": 0.38, "HSE06+rVV10": 0.29, "rev-vdW-DF2": 0.33, "RPBE": 0.41}, {"member": "Al", "note": "From above the atom relaxes as far as it does from below, so no barrier was found on the way in. What holds it back is the depth of its minimum. In r²SCAN+rVV10 the opening holds the atom 6.2 eV more tightly than the perfect sheet does, so getting away costs more than passing. ", "r²SCAN+rVV10": 0.0}, {"member": "K", "note": "In r²SCAN+rVV10 the opening holds the atom 2.0 eV more tightly than the perfect sheet does, so getting away costs more than passing. ", "r²SCAN+rVV10": 1.41, "HSE06+rVV10": 1.34, "rev-vdW-DF2": 1.27, "RPBE": 1.53}, {"member": "Ca", "note": "In r²SCAN+rVV10 the opening holds the atom 4.5 eV more tightly than the perfect sheet does, so getting away costs more than passing. ", "r²SCAN+rVV10": 0.68, "HSE06+rVV10": 0.51, "rev-vdW-DF2": 0.59, "RPBE": 0.72}, {"member": "Sc", "note": "In r²SCAN+rVV10 the cell's moment is 1 μB at the upper landing and 3 at the top, so the barrier assumes that the spin changes freely on the way. In r²SCAN+rVV10 the opening holds the atom 5.8 eV more tightly than the perfect sheet does, so getting away costs more than passing. ", "r²SCAN+rVV10": 0.22, "HSE06+rVV10": 0.03, "rev-vdW-DF2": 0.28, "RPBE": 0.32}, {"member": "Ti", "note": "In r²SCAN+rVV10 the opening holds the atom 5.4 eV more tightly than the perfect sheet does, so getting away costs more than passing. ", "r²SCAN+rVV10": 0.15, "HSE06+rVV10": 0.01, "rev-vdW-DF2": 0.13, "RPBE": 0.18}, {"member": "V", "note": "From above the atom relaxes as far as it does from below, so no barrier was found on the way in. What holds it back is the depth of its minimum. In r²SCAN+rVV10 the opening holds the atom 4.8 eV more tightly than the perfect sheet does, so getting away costs more than passing. ", "r²SCAN+rVV10": 0.0}, {"member": "Cr", "note": "From above the atom relaxes as far as it does from below, so no barrier was found on the way in. What holds it back is the depth of its minimum. In r²SCAN+rVV10 the opening holds the atom 4.5 eV more tightly than the perfect sheet does, so getting away costs more than passing. ", "r²SCAN+rVV10": 0.0}, {"member": "Mn", "note": "From above the atom relaxes as far as it does from below, so no barrier was found on the way in. What holds it back is the depth of its minimum. In r²SCAN+rVV10 the opening holds the atom 5.2 eV more tightly than the perfect sheet does, so getting away costs more than passing. ", "r²SCAN+rVV10": 0.0}, {"member": "Fe", "note": "From above the atom relaxes as far as it does from below, so no barrier was found on the way in. What holds it back is the depth of its minimum. In r²SCAN+rVV10 the opening holds the atom 4.6 eV more tightly than the perfect sheet does, so getting away costs more than passing. ", "r²SCAN+rVV10": 0.0}, {"member": "Co", "note": "From above the atom relaxes as far as it does from below, so no barrier was found on the way in. What holds it back is the depth of its minimum. In r²SCAN+rVV10 the opening holds the atom 3.8 eV more tightly than the perfect sheet does, so getting away costs more than passing. ", "r²SCAN+rVV10": 0.0}, {"member": "Ni", "note": "From above the atom relaxes as far as it does from below, so no barrier was found on the way in. What holds it back is the depth of its minimum. In r²SCAN+rVV10 the opening holds the atom 2.8 eV more tightly than the perfect sheet does, so getting away costs more than passing. ", "r²SCAN+rVV10": 0.0}, {"member": "Cu", "note": "From above the atom relaxes as far as it does from below, so no barrier was found on the way in. What holds it back is the depth of its minimum. In r²SCAN+rVV10 the opening holds the atom 3.9 eV more tightly than the perfect sheet does, so getting away costs more than passing. ", "r²SCAN+rVV10": 0.0}, {"member": "Zn", "note": "From above the atom relaxes as far as it does from below, so no barrier was found on the way in. What holds it back is the depth of its minimum. In r²SCAN+rVV10 the opening holds the atom 4.1 eV more tightly than the perfect sheet does, so getting away costs more than passing. ", "r²SCAN+rVV10": 0.0}, {"member": "Ga", "note": "From above the atom relaxes as far as it does from below, so no barrier was found on the way in. What holds it back is the depth of its minimum. In r²SCAN+rVV10 the opening holds the atom 5.6 eV more tightly than the perfect sheet does, so getting away costs more than passing. ", "r²SCAN+rVV10": 0.0}, {"member": "Sr", "note": "In r²SCAN+rVV10 the opening holds the atom 4.5 eV more tightly than the perfect sheet does, so getting away costs more than passing. ", "r²SCAN+rVV10": 0.97, "HSE06+rVV10": 0.87, "rev-vdW-DF2": 0.78, "RPBE": 0.94}, {"member": "Y", "note": "In r²SCAN+rVV10 the opening holds the atom 6.3 eV more tightly than the perfect sheet does, so getting away costs more than passing. ", "r²SCAN+rVV10": 0.64, "HSE06+rVV10": 0.65, "rev-vdW-DF2": 0.38, "RPBE": 0.52}, {"member": "Zr", "note": "In r²SCAN+rVV10 the opening holds the atom 6.8 eV more tightly than the perfect sheet does, so getting away costs more than passing. ", "r²SCAN+rVV10": 0.33, "HSE06+rVV10": 0.25, "rev-vdW-DF2": 0.23, "RPBE": 0.3}, {"member": "Mo", "note": "In r²SCAN+rVV10 the cell's moment is 2 μB at the upper landing and 0 at the top, so the barrier assumes that the spin changes freely on the way. In r²SCAN+rVV10 the opening holds the atom 6.0 eV more tightly than the perfect sheet does, so getting away costs more than passing. ", "r²SCAN+rVV10": 0.34, "HSE06+rVV10": 0.28, "rev-vdW-DF2": 0.41, "RPBE": 0.42}, {"member": "Ru", "note": "From above the atom relaxes as far as it does from below, so no barrier was found on the way in. What holds it back is the depth of its minimum. In r²SCAN+rVV10 the opening holds the atom 4.9 eV more tightly than the perfect sheet does, so getting away costs more than passing. ", "r²SCAN+rVV10": 0.0}, {"member": "Rh", "note": "From above the atom relaxes as far as it does from below, so no barrier was found on the way in. What holds it back is the depth of its minimum. In r²SCAN+rVV10 the opening holds the atom 4.3 eV more tightly than the perfect sheet does, so getting away costs more than passing. ", "r²SCAN+rVV10": 0.0}, {"member": "Ag", "note": "From above the atom relaxes as far as it does from below, so no barrier was found on the way in. What holds it back is the depth of its minimum. In r²SCAN+rVV10 the opening holds the atom 4.2 eV more tightly than the perfect sheet does, so getting away costs more than passing. ", "r²SCAN+rVV10": 0.0}, {"member": "Cd", "note": "From above the atom relaxes as far as it does from below, so no barrier was found on the way in. What holds it back is the depth of its minimum. In r²SCAN+rVV10 the opening holds the atom 4.1 eV more tightly than the perfect sheet does, so getting away costs more than passing. ", "r²SCAN+rVV10": 0.0}, {"member": "Sn", "note": "From above the atom relaxes as far as it does from below, so no barrier was found on the way in. What holds it back is the depth of its minimum. In r²SCAN+rVV10 the opening holds the atom 6.8 eV more tightly than the perfect sheet does, so getting away costs more than passing. ", "r²SCAN+rVV10": 0.0}, {"member": "Sb", "note": "From above the atom relaxes as far as it does from below, so no barrier was found on the way in. What holds it back is the depth of its minimum. In r²SCAN+rVV10 the opening holds the atom 6.9 eV more tightly than the perfect sheet does, so getting away costs more than passing. ", "r²SCAN+rVV10": 0.0}, {"member": "Cs", "note": "In r²SCAN+rVV10 the opening holds the atom 2.1 eV more tightly than the perfect sheet does, so getting away costs more than passing. ", "r²SCAN+rVV10": 1.87, "HSE06+rVV10": 1.7, "rev-vdW-DF2": 1.67, "RPBE": 2.07}, {"member": "Hf", "note": "In r²SCAN+rVV10 the opening holds the atom 7.2 eV more tightly than the perfect sheet does, so getting away costs more than passing. ", "r²SCAN+rVV10": 0.26, "HSE06+rVV10": 0.21, "rev-vdW-DF2": 0.19, "RPBE": 0.26}, {"member": "Re", "note": "From above the atom relaxes as far as it does from below, so no barrier was found on the way in. What holds it back is the depth of its minimum. In r²SCAN+rVV10 the opening holds the atom 7.4 eV more tightly than the perfect sheet does, so getting away costs more than passing. ", "r²SCAN+rVV10": 0.0}, {"member": "Ir", "note": "From above the atom relaxes as far as it does from below, so no barrier was found on the way in. What holds it back is the depth of its minimum. In r²SCAN+rVV10 the opening holds the atom 6.1 eV more tightly than the perfect sheet does, so getting away costs more than passing. ", "r²SCAN+rVV10": 0.0}, {"member": "Au", "note": "From above the atom relaxes as far as it does from below, so no barrier was found on the way in. What holds it back is the depth of its minimum. In r²SCAN+rVV10 the opening holds the atom 5.3 eV more tightly than the perfect sheet does, so getting away costs more than passing. ", "r²SCAN+rVV10": 0.0}, {"member": "Pb", "note": "From above the atom relaxes as far as it does from below, so no barrier was found on the way in. What holds it back is the depth of its minimum. In r²SCAN+rVV10 the opening holds the atom 6.1 eV more tightly than the perfect sheet does, so getting away costs more than passing. ", "r²SCAN+rVV10": 0.0}, {"member": "Bi", "note": "From above the atom relaxes as far as it does from below, so no barrier was found on the way in. What holds it back is the depth of its minimum. In r²SCAN+rVV10 the opening holds the atom 6.2 eV more tightly than the perfect sheet does, so getting away costs more than passing. ", "r²SCAN+rVV10": 0.0}]}, {"quantity": "the atom's binding energy in the deepest minimum that was found at the opening with the sheet's atoms in their places, from the free atom (positive where it binds), in eV", "methods_and_checks": ["Plane-wave PAW DFT in our DFT code, on a neutral, free-standing sheet. r²SCAN+rVV10 (in TaS₂ and NbS₂, rev-vdW-DF2) relaxed the minima and paths, which the learned potential PET-MAD-S 1.6 proposed, and the other functionals are single points at its structures. The barriers are unchecked, as we found no measured one for a metal's passage through a known opening. Against related measurements, mostly on supported sheets or bulk crystals, r²SCAN+rVV10 missed two of our marks. Taking a top under the free atom's energy plus 0.3 eV as passable, it gave 4 of 5 reported outcomes (3 of them inferred with DFT's help), but not the only one that was blocked, Au at bilayer silica. For K on graphene it gave a binding 46% (0.46 eV) stronger, and a height just over 7% lower, than those on graphite, against marks of 25% and 7%. It met our marks on 6 bond lengths in graphene's holes (1.2% off on average; 4 are EXAFS fits of N-doped carbon powders) and on adatoms' sites and magnetism (5 of 6 right, but not Co's site). The search can miss a lower path or minimum. A second one, with other random starts and twice the effort, moved 5 of 58 random cases' barriers by over 0.1 eV: one down by 0.4 eV (53%), and four up by 8 to 14%. Another learned potential led DFT to a barrier over 0.1 eV lower in 2 of 27 (by 4 to 5%), and to such a deeper minimum in 1 of 28 (by 7% of its binding). Cells about twice as large moved 10 barriers by 0.05 eV on average (1.5% of their mean, but 45% of the smallest), and their binding energies by up to 7%, though the cases that depend most on the k-mesh weren't among them. In 4 cases VASP, on the same structures, differed by up to 0.02 eV in the barrier (at most 8%) and up to 0.13 eV in the binding energy (29% of that one)."], "members": [{"member": "Li", "r²SCAN+rVV10": 3.65, "HSE06+rVV10": 3.67, "rev-vdW-DF2": 3.48, "RPBE": 3.34}, {"member": "Na", "r²SCAN+rVV10": 3.25, "HSE06+rVV10": 3.21, "rev-vdW-DF2": 2.95, "RPBE": 2.78}, {"member": "Al", "r²SCAN+rVV10": 7.26, "HSE06+rVV10": 7.38, "rev-vdW-DF2": 6.93, "RPBE": 6.59}, {"member": "K", "r²SCAN+rVV10": 3.53, "HSE06+rVV10": 3.38, "rev-vdW-DF2": 3.35, "RPBE": 2.96}, {"member": "Ca", "r²SCAN+rVV10": 5.7, "HSE06+rVV10": 5.45, "rev-vdW-DF2": 5.22, "RPBE": 4.78}, {"member": "Sc", "r²SCAN+rVV10": 7.66, "HSE06+rVV10": 7.52, "rev-vdW-DF2": 7.45, "RPBE": 6.97}, {"member": "Ti", "r²SCAN+rVV10": 7.23, "HSE06+rVV10": 7.1, "rev-vdW-DF2": 7.63, "RPBE": 7.08}, {"member": "V", "r²SCAN+rVV10": 6.74, "HSE06+rVV10": 6.46, "rev-vdW-DF2": 6.91, "RPBE": 6.42}, {"member": "Cr", "r²SCAN+rVV10": 5.55, "HSE06+rVV10": 5.26, "rev-vdW-DF2": 5.57, "RPBE": 5.15}, {"member": "Mn", "r²SCAN+rVV10": 5.85, "HSE06+rVV10": 5.63, "rev-vdW-DF2": 5.66, "RPBE": 5.27}, {"member": "Fe", "r²SCAN+rVV10": 6.26, "HSE06+rVV10": 5.68, "rev-vdW-DF2": 6.27, "RPBE": 5.74}, {"member": "Co", "r²SCAN+rVV10": 5.97, "HSE06+rVV10": 5.33, "rev-vdW-DF2": 6.1, "RPBE": 5.54}, {"member": "Ni", "r²SCAN+rVV10": 5.8, "HSE06+rVV10": 5.18, "rev-vdW-DF2": 5.99, "RPBE": 5.33}, {"member": "Cu", "r²SCAN+rVV10": 5.35, "HSE06+rVV10": 4.73, "rev-vdW-DF2": 4.91, "RPBE": 4.52}, {"member": "Zn", "r²SCAN+rVV10": 4.28, "rev-vdW-DF2": 3.77, "RPBE": 3.41}, {"member": "Ga", "r²SCAN+rVV10": 6.54, "HSE06+rVV10": 6.66, "rev-vdW-DF2": 6.23, "RPBE": 5.75}, {"member": "Sr", "r²SCAN+rVV10": 5.77, "HSE06+rVV10": 5.51, "rev-vdW-DF2": 5.28, "RPBE": 4.73}, {"member": "Y", "r²SCAN+rVV10": 8.33, "HSE06+rVV10": 8.47, "rev-vdW-DF2": 8.01, "RPBE": 7.42}, {"member": "Zr", "r²SCAN+rVV10": 9.07, "HSE06+rVV10": 9.23, "rev-vdW-DF2": 9.42, "RPBE": 8.7}, {"member": "Mo", "r²SCAN+rVV10": 6.82, "HSE06+rVV10": 6.79, "rev-vdW-DF2": 7.55, "RPBE": 6.59}, {"member": "Ru", "r²SCAN+rVV10": 7.44, "HSE06+rVV10": 6.77, "rev-vdW-DF2": 7.93, "RPBE": 7.01}, {"member": "Rh", "r²SCAN+rVV10": 7.01, "HSE06+rVV10": 6.41, "rev-vdW-DF2": 7.47, "RPBE": 6.45}, {"member": "Ag", "r²SCAN+rVV10": 4.95, "HSE06+rVV10": 4.71, "rev-vdW-DF2": 4.57, "RPBE": 3.88}, {"member": "Cd", "r²SCAN+rVV10": 4.32, "HSE06+rVV10": 4.38, "rev-vdW-DF2": 3.79, "RPBE": 3.21}, {"member": "Sn", "r²SCAN+rVV10": 7.82, "HSE06+rVV10": 8.09, "rev-vdW-DF2": 7.63, "RPBE": 6.88}, {"member": "Sb", "r²SCAN+rVV10": 7.12, "HSE06+rVV10": 7.37, "rev-vdW-DF2": 7.26, "RPBE": 6.39}, {"member": "Cs", "r²SCAN+rVV10": 3.77, "HSE06+rVV10": 3.67, "rev-vdW-DF2": 3.57, "RPBE": 3.04}, {"member": "Hf", "r²SCAN+rVV10": 9.41, "HSE06+rVV10": 9.41, "rev-vdW-DF2": 9.27, "RPBE": 8.66}, {"member": "Re", "r²SCAN+rVV10": 8.54, "HSE06+rVV10": 8.1, "rev-vdW-DF2": 8.77, "RPBE": 7.95}, {"member": "Ir", "r²SCAN+rVV10": 8.94, "HSE06+rVV10": 8.6, "rev-vdW-DF2": 9.26, "RPBE": 8.18}, {"member": "Au", "r²SCAN+rVV10": 6.3, "HSE06+rVV10": 5.97, "rev-vdW-DF2": 6.1, "RPBE": 5.21}, {"member": "Pb", "r²SCAN+rVV10": 7.05, "HSE06+rVV10": 7.39, "rev-vdW-DF2": 6.98, "RPBE": 6.1}, {"member": "Bi", "r²SCAN+rVV10": 6.47, "HSE06+rVV10": 6.85, "rev-vdW-DF2": 6.76, "RPBE": 5.76}]}]}